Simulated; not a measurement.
{"formula": "ScNiRu2B", "space_group": "P4/mmm", "property": "Bader charges", "method": {"name": "r²SCAN, with Bader's analysis of the density", "program": "our DFT code", "known_error": "In our tests on over 100 crystals, our DFT code's and VASP's mean charges of an element differed by 0.01 e in the median, and by about 0.3 e at most, in perchlorates, where our DFT code's match a calculation with all the electrons."}, "notes": ["A Bader charge is not an oxidation state: in a salt it's usually smaller, and in an alloy it also counts how the atoms share the space.", "Our own script averages the atoms' charges, and gives any maximum of the density on a bond between two like atoms of a non-metal or metalloid to those atoms.", "Electrons between the atoms, as in an electride, count as an atom's unless the density has a maximum there."], "caution": "The crystal's structure or ground state is in some doubt; see the notes after the results.", "structure": {"cell": {"a": 4.116, "c": 3.823}, "sites": [["Sc", "1a", 0, 0, 0], ["Ni", "1c", 0.5, 0.5, 0], ["Ru", "2e", 0, 0.5, 0.5], ["B", "1d", 0.5, 0.5, 0.5]], "relaxed_in": "r²SCAN", "starting_structure": "a calculated one from the Alexandria database"}, "values": {"mean_charges_e": {"Sc": 1.62, "Ni": -0.23, "Ru": -0.52, "B": -0.35}, "mean_basin_volumes_Å3": {"Sc": 9.9, "Ni": 12.8, "Ru": 17.6, "B": 6.8}}, "ground_state": {"method": "r²SCAN", "program": "our DFT code", "energy_above_hull_meV_per_atom": 90, "magnetic_order": "ferromagnetic", "kind_of_order_is_decided_in_this_method": false}, "notes_on_the_results": {"notes": ["The remaining notes are on the crystal's structure and ground state.", "The magnetic order is undecided, since the lowest states are too close to rank with confidence. DFT often gives a metal weak moments that the real one lacks, so this one's may not be real."]}, "run_times": {"this_property": ["Our DFT code, r²SCAN single point with Bader charges (5 atoms, 1,296 k-points, spin-polarised): 58 s on 4 vCPUs (AMD EPYC)."]}}